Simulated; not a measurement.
{"formula": "Mn2Ni4Zn3", "space_group": "P-3m1", "property": "plasma frequency and Fermi velocity", "method": {"name": "r²SCAN", "program": "The DFT code and BoltzTraP2 26.3.1", "known_error": "In our tests on 28 metals, its plasma frequencies missed the measured ones by 13% in the median and were mostly too high, most of all in the magnets Fe and FeSn, at 1.7 and 2.6 times the measured."}, "notes": ["The sums over the Fermi surface are at 300 K, without spin–orbit coupling. The plasma frequency is Drude's, unscreened. All electrons are taken to have one mean free path λ, which isn't calculated. Correlations that make electrons heavier are left out.", "These are the figures of the magnetic order that is given, and can change much with that order.", "The remaining notes are on the crystal's structure and ground state.", "r²SCAN can give a metal moments that are too large, or that the real one lacks, and can choose the wrong order."], "caution": "Some of these results are doubtful; see the notes after them.", "values": {"plasma_frequency_eV": 5.71, "rms_fermi_velocity_1e5_m_per_s": 6.37, "resistivity_times_mean_free_path_1e-16_ohm_m2": 11.0, "lowest_plasma_frequency_eV": 5.25, "highest_plasma_frequency_eV": 5.93, "resistivity_times_mean_free_path_along_best_axis_1e-16_ohm_m2": 10.5, "resistivity_times_mean_free_path_along_worst_axis_1e-16_ohm_m2": 12.2, "spin_polarisation_of_current_percent": 73}, "structure": {"cell": {"a": 4.066, "c": 7.568}, "sites": [["Mn", "2d", "1/3", "2/3", 0.2182], ["Ni", "2c", 0, 0, 0.3306], ["Ni", "2d", "1/3", "2/3", 0.891], ["Zn", "1a", 0, 0, 0], ["Zn", "2d", "1/3", "2/3", 0.5662]], "relaxed_in": "r²SCAN", "starting_structure": "a calculated one from the Alexandria database"}, "ground_state": {"method": "r²SCAN", "program": "dft", "energy_above_hull_meV_per_atom": 31, "magnetic_order": "ferromagnetic"}, "notes_on_the_results": {"notes": ["The plasma frequency is 5.93 eV in the ab plane and 5.25 along c, with a root mean square of 5.71.", "The resistivity times λ is 10.5 × 10⁻¹⁶ Ω m² in the ab plane and 12.2 along c, with a harmonic mean of 11.0.", "The mean plasma frequency is 5.31 eV for the majority spin and 2.10 eV for the minority spin, which add in squares. In these sums the two spins have 0.17 and 0.20 states per eV and atom, with root-mean-square velocities of 8.64 and 3.21 × 10⁵ m/s. With one relaxation time, the current's spin polarisation is 73%, in favour of the majority spin.", "A check of the slopes at some points suggests that the interpolation makes the plasma frequency about 3% too low.", "The remaining notes are on the crystal's structure and ground state.", "The crystal's relaxation moved far from the starting structure.", "The crystal's relaxation began in space group C2/m with 9 atoms in the primitive cell, and ended within 0.03 Å of the higher symmetry of space group P-3m1."]}, "run_times": {"this_property": ["r²SCAN single point with band energies, 38 runs (9 atoms, 864 k-points, spin-polarised): from 25 s (bands at 533 k-points) to 44 s (bands at 320 k-points) on 16 vCPUs (AMD EPYC), summing to 21 min.", "BoltzTraP2, band interpolation and Boltzmann transport, 3 runs (9 atoms, 15 bands): from 20 s (540 irreducible k-points) to 32 s (1,403 irreducible k-points) on 4 vCPUs (Intel Xeon), summing to 81 s.", "BoltzTraP2, band interpolation and Boltzmann transport, 2 runs (9 atoms, 15 bands): 67 s (3,969 irreducible k-points) and 10 min (11,202 irreducible k-points) on 32 vCPUs.", "Together these used 12 vCPU-hours."]}}